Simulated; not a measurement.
{"formula": "Sr3Cr2TiO9", "space_group": "C2", "property": "infrared spectrum", "method": {"name": "r²SCAN+U (U = 1 eV on Cr and 1.4 eV on Ti), from the harmonic vibrations at Γ and the Born charges, with those charges from Berry phases, and with the electronic permittivity in PBEsol+U (U = 2.8 eV on Cr)", "program": "dft", "known_error": "In our tests of r²SCAN on 200 measured infrared and Raman lines of 41 crystals, half of the frequencies were within 1.6% and nine in ten within 7%, soft ones worst, but no intensity was compared with a measurement; none of those tests was on a magnet."}, "notes": ["By symmetry, the optical modes are 20A + 22B, seen in both Raman and infrared spectra.", "Only a few kinds of bond are examined in naming a mode's motion, so it may also stretch others.", "The lines are at their harmonic, transverse frequencies. Stability away from Γ wasn't calculated. Intensities are areas, averaged over directions and for a mole of the formula as it's written. A relative one has the largest as 100. Brackets give the direction of the field that is absorbed. Only the main shares of the kinetic energy are given.", "The remaining notes are on the crystal's structure and ground state.", "The crystal's structure is within 0.1 Å of space group C2/m.", "r²SCAN+U can choose the wrong magnetic order, or give one to a crystal that really has none.", "With a U, an order of the d orbitals can distort a crystal far more than it really does."], "caution": "Some of these results are doubtful; see the notes after them.", "structure": {"cell": {"a": 9.383, "b": 5.472, "c": 6.668, "beta": 90.81}, "sites": [["Sr", "2a", 0, 0, 0], ["Sr", "4c", 0.1675, 0.4999, 0.6682], ["Cr", "4c", 0.1659, 0.4982, 0.1635], ["Ti", "2b", 0, 0.0029, 0.5], ["O", "2a", 0, 0.5048, 0], ["O", "4c", 0.0819, 0.2468, 0.3309], ["O", "4c", 0.0834, 0.7431, 0.3303], ["O", "4c", 0.1717, 0.9982, 0.6692], ["O", "4c", 0.248, 0.2582, 0.0018]], "relaxed_in": "r²SCAN+U (U = 1 eV on Cr and 1.4 eV on Ti)", "starting_structure": "a calculated one from the Alexandria database"}, "values": {"infrared_active_lines": 42, "strongest_line_cm-1": 217, "its_intensity_km_per_mol": 5812, "total_intensity_km_per_mol": 31319, "highest_polar_longitudinal_frequency_cm-1": 815, "lines": [{"frequency_cm-1": 123, "symmetry": "A (∥ b)", "relative_intensity": 4, "raman_active": true, "kinetic_energy": "Sr 92%"}, {"frequency_cm-1": 127, "symmetry": "B (⊥ b)", "relative_intensity": 4, "raman_active": true, "kinetic_energy": "Sr 88%"}, {"frequency_cm-1": 129, "symmetry": "B (⊥ b)", "relative_intensity": 7, "raman_active": true, "kinetic_energy": "Sr 72%, O 23%"}, {"frequency_cm-1": 131, "symmetry": "A (∥ b)", "relative_intensity": 0, "raman_active": true, "kinetic_energy": "Sr 89%"}, {"frequency_cm-1": 133, "symmetry": "B (⊥ b)", "relative_intensity": 2, "raman_active": true, "kinetic_energy": "Sr 89%"}, {"frequency_cm-1": 135, "symmetry": "A (∥ b)", "relative_intensity": 0, "raman_active": true, "kinetic_energy": "Sr 87%"}, {"frequency_cm-1": 138, "symmetry": "B (⊥ b)", "relative_intensity": 51, "raman_active": true, "kinetic_energy": "O 69%, Sr 25%"}, {"frequency_cm-1": 156, "symmetry": "A (∥ b)", "relative_intensity": 12, "raman_active": true, "kinetic_energy": "O 83%, Sr 17%"}, {"frequency_cm-1": 161, "symmetry": "B (⊥ b)", "relative_intensity": 14, "raman_active": true, "kinetic_energy": "Sr 48%, O 37%"}, {"frequency_cm-1": 164, "symmetry": "B (⊥ b)", "relative_intensity": 15, "raman_active": true, "kinetic_energy": "Sr 50%, O 34%"}, {"frequency_cm-1": 165, "symmetry": "A (∥ b)", "relative_intensity": 6, "raman_active": true, "kinetic_energy": "O 87%"}, {"frequency_cm-1": 166, "symmetry": "A (∥ b)", "relative_intensity": 3, "raman_active": true, "kinetic_energy": "O 44%, Sr 39%"}, {"frequency_cm-1": 169, "symmetry": "B (⊥ b)", "relative_intensity": 1, "raman_active": true, "kinetic_energy": "O 83%"}, {"frequency_cm-1": 171, "symmetry": "A (∥ b)", "relative_intensity": 0, "raman_active": true, "kinetic_energy": "O 88%"}, {"frequency_cm-1": 177, "symmetry": "B (⊥ b)", "relative_intensity": 0, "raman_active": true, "kinetic_energy": "O 86%"}, {"frequency_cm-1": 217, "symmetry": "B (⊥ b)", "relative_intensity": 100, "raman_active": true, "kinetic_energy": "O 45%, Ti 28%, Cr 23%"}, {"frequency_cm-1": 249, "symmetry": "A (∥ b)", "relative_intensity": 81, "raman_active": true, "kinetic_energy": "O 47%, Ti 30%, Cr 19%"}, {"frequency_cm-1": 250, "symmetry": "B (⊥ b)", "relative_intensity": 94, "raman_active": true, "kinetic_energy": "O 43%, Ti 31%, Cr 22%"}, {"frequency_cm-1": 295, "symmetry": "A (∥ b)", "relative_intensity": 6, "raman_active": true, "kinetic_energy": "O 95%"}, {"frequency_cm-1": 306, "symmetry": "B (⊥ b)", "relative_intensity": 6, "raman_active": true, "kinetic_energy": "O 95%"}, {"frequency_cm-1": 306, "symmetry": "A (∥ b)", "relative_intensity": 10, "raman_active": true, "kinetic_energy": "O 93%"}, {"frequency_cm-1": 344, "symmetry": "A (∥ b)", "relative_intensity": 0, "raman_active": true, "kinetic_energy": "Cr 69%, O 28%"}, {"frequency_cm-1": 364, "symmetry": "B (⊥ b)", "relative_intensity": 2, "raman_active": true, "kinetic_energy": "Cr 38%, O 36%, Ti 24%"}, {"frequency_cm-1": 366, "symmetry": "A (∥ b)", "relative_intensity": 0, "raman_active": true, "kinetic_energy": "Cr 74%, O 22%"}, {"frequency_cm-1": 371, "symmetry": "B (⊥ b)", "relative_intensity": 4, "raman_active": true, "kinetic_energy": "Cr 58%, O 29%"}, {"frequency_cm-1": 382, "symmetry": "B (⊥ b)", "relative_intensity": 1, "raman_active": true, "kinetic_energy": "Cr 44%, Ti 35%, O 19%"}, {"frequency_cm-1": 382, "symmetry": "A (∥ b)", "relative_intensity": 4, "raman_active": true, "kinetic_energy": "Cr 41%, Ti 35%, O 22%"}, {"frequency_cm-1": 411, "symmetry": "B (⊥ b)", "relative_intensity": 0, "raman_active": true, "kinetic_energy": "O 83%"}, {"frequency_cm-1": 427, "symmetry": "A (∥ b)", "relative_intensity": 0, "raman_active": true, "kinetic_energy": "O 85%"}, {"frequency_cm-1": 436, "symmetry": "B (⊥ b)", "relative_intensity": 0, "raman_active": true, "kinetic_energy": "O 85%"}, {"frequency_cm-1": 443, "symmetry": "A (∥ b)", "relative_intensity": 0, "raman_active": true, "kinetic_energy": "O 90%"}, {"frequency_cm-1": 478, "symmetry": "A (∥ b)", "relative_intensity": 0, "raman_active": true, "kinetic_energy": "O 85%"}, {"frequency_cm-1": 478, "symmetry": "B (⊥ b)", "relative_intensity": 0, "raman_active": true, "kinetic_energy": "O 80%"}, {"frequency_cm-1": 506, "symmetry": "B (⊥ b)", "relative_intensity": 2, "raman_active": true, "kinetic_energy": "O 96%", "motion": "stretches Cr–O"}, {"frequency_cm-1": 509, "symmetry": "A (∥ b)", "relative_intensity": 0, "raman_active": true, "kinetic_energy": "O 95%", "motion": "stretches Cr–O and Ti–O"}, {"frequency_cm-1": 542, "symmetry": "B (⊥ b)", "relative_intensity": 24, "raman_active": true, "kinetic_energy": "O 98%", "motion": "stretches Cr–O"}, {"frequency_cm-1": 542, "symmetry": "A (∥ b)", "relative_intensity": 32, "raman_active": true, "kinetic_energy": "O 98%", "motion": "stretches Cr–O"}, {"frequency_cm-1": 554, "symmetry": "B (⊥ b)", "relative_intensity": 36, "raman_active": true, "kinetic_energy": "O 99%", "motion": "stretches Cr–O"}, {"frequency_cm-1": 571, "symmetry": "B (⊥ b)", "relative_intensity": 6, "raman_active": true, "kinetic_energy": "O 98%", "motion": "stretches Cr–O and Ti–O"}, {"frequency_cm-1": 581, "symmetry": "A (∥ b)", "relative_intensity": 0, "raman_active": true, "kinetic_energy": "O 98%", "motion": "stretches Cr–O"}, {"frequency_cm-1": 729, "symmetry": "B (⊥ b)", "relative_intensity": 7, "raman_active": true, "kinetic_energy": "O 96%", "motion": "stretches Cr–O"}, {"frequency_cm-1": 815, "symmetry": "A (∥ b)", "relative_intensity": 0, "raman_active": true, "kinetic_energy": "O 96%", "motion": "stretches Cr–O and Ti–O"}]}, "ground_state": {"method": "r²SCAN+U", "program": "dft", "energy_above_hull_meV_per_atom": 17, "magnetic_order": "antiferromagnetic"}, "notes_on_the_results": {"notes": ["HSE06 gave no electronic permittivity. The response to a field didn't converge with the k-points of our usual mesh, and no finer one was run. So PBEsol stood in for HSE06, with a U of 2.8 eV on Cr. In our tests PBEsol+U's value was 8 to 34% above HSE06's in seven magnets, and 81% in one with a narrow gap, so it doesn't compare well with another crystal's in HSE06.", "The second strongest line, at 250 cm⁻¹, is 94% as strong as the strongest, so a small error could make them change places.", "The Born charges, as means over directions and each element's atoms, are 2.54 for Sr, 6.43 for Cr, 7.81 for Ti and −3.14 for O. A line's dipole needn't follow from the mean Born charges, since their principal values run from −6.82 to −1.59 for O.", "The remaining notes are on the crystal's structure and ground state.", "The crystal's relaxation began in space group P-3m1 with 15 atoms in the primitive cell, and didn't keep that symmetry.", "In our tests on oxides of tetravalent or pentavalent Cr, so narrow a gap in r²SCAN with a U was typically a quarter of HSE06's. So it may be several times too narrow, though the only one that we could set against measurement was too wide."]}, "run_times": {"this_property": ["r²SCAN+U finite-difference Γ-point phonons with their ground state (30 atoms, 135 k-points, spin-polarised): 1.7 h on 16 vCPUs (Intel Xeon).", "r²SCAN+U single point with Berry-phase polarisation, 46 runs (30 atoms, 7×7×7 k-mesh, spin-polarised): 2.3 to 13 min each on 16 vCPUs, summing to 5.0 h.", "HSE06 single point (30 atoms, 24 k-points, spin-polarised): 21 min on 16 vCPUs (Intel Xeon).", "HSE06 DFPT permittivity and Born charges with their ground state (30 atoms, 24 k-points, spin-polarised): 1.8 h on 32 vCPUs (Intel Xeon).", "PBEsol+U single point, 2 runs (30 atoms, 36 k-points, spin-polarised): 45 to 50 s each on 4 vCPUs (AMD EPYC).", "PBEsol+U single point (30 atoms, 135 k-points, spin-polarised): 62 s on 16 vCPUs (Intel Xeon).", "PBEsol+U search for the lowest filling of the orbitals (30 atoms, 12 k-points, spin-polarised, light settings): 3.2 min on 4 vCPUs (AMD EPYC).", "PBEsol+U single point with band energies, 3 runs (30 atoms, 135 k-points, spin-polarised): from 56 s (bands at 15 k-points) to 2.5 min (bands at 53 k-points) on 16 vCPUs (Intel Xeon), summing to 5.5 min.", "PBEsol+U DFPT permittivity and Born charges with their ground state (30 atoms, 135 k-points, further k-points of its own for the field's response, spin-polarised): 5.9 min on 16 vCPUs (AMD EPYC).", "Together these used 174 vCPU-hours."]}}